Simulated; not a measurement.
{"formula": "GaSe", "space_group": "P-6m2", "property": "point defect", "of": {"defect": "interstitial H"}, "method": {"name": "HSE06 supercell at one k-point, with the atoms held where r²SCAN+rVV10 left them after a search in PBEsol, and corrected for its size", "program": "VASP 6.6.1, with our DFT code for the band gap and the permittivities, and pydefect 0.10.1 for the correction", "known_error": "Hydrogen's levels were 0.09 eV from measured ones on average in eight semiconductors."}, "notes": ["Charges from +1 to −1 were calculated, in a supercell of 56 atoms whose images lie 9.9 Å apart. There, at one mean-value k-point, away from Γ, VASP relaxed 15 defect structures with PBEsol, and then, with r²SCAN+rVV10, the best at each charge that the defect held. A relaxation stops, often at its first step in the second functional, once it is predicted to gain under 4 meV more in the first or 8 meV in the second, and that gain is counted. One that runs out of steps may have up to 50 meV left. The size correction (after Kumagai and Oba) uses a static permittivity taken as 6.1 to 10.4 by axis. In our DFT code's perturbation theory with r²SCAN a polar vibration is too near zero in frequency to fix the permittivity, and that vibration is taken as real and very soft.", "Only its likeliest places were calculated, so a lower one may have been missed. Only the nearest neighbours are listed, so longer bonds may be left out.", "The remaining notes are on the crystal's structure and ground state.", "The gap in r²SCAN+rVV10 is typically 20 to 30% too narrow, by our tests."], "structure": {"cell": {"a": 3.755, "c": 16.06}, "sites": [["Ga", "2g", 0, 0, 0.0757], ["Ga", "2h", "1/3", "2/3", 0.4243], ["Se", "2g", 0, 0, 0.3523], ["Se", "2i", "2/3", "1/3", 0.1478]], "relaxed_in": "r²SCAN+rVV10", "starting_structure": "a measured one from the Crystallography Open Database"}, "values": {"host_band_gap_eV": 1.84, "stable_charges": [1, -1], "transition_levels": [{"charges": "+1/-1", "above_valence_band_eV": 0.87, "below_conduction_band_eV": 0.98}]}, "ground_state": {"method": "r²SCAN+rVV10", "program": "our DFT code", "energy_above_hull_meV_per_atom": 0, "magnetic_order": "none"}, "notes_on_the_results": {"notes": ["VASP then ran HSE06 on three of the defect's structures and on the perfect cell, with the atoms held. Those are the states that were stable in r²SCAN or might become so, and the hybrid hasn't tested any other charge. The valence-band top is the perfect cell's highest level, moved by r²SCAN's step from its k-point to the true top, and the gap of 1.8 eV is HSE06's by our DFT code.", "As the Fermi level rises through the gap, the defect's charge goes from +1 to −1. (+1/−1) lies 0.87 eV above the valence-band top and 0.98 eV below the conduction-band bottom. It takes more than one electron at once (negative U), and there the charge 0 lies 0.39 eV higher.", "Counting from the valence-band top, the study from r²SCAN+rVV10's energies, in the same gap, has (+1/−1) at 0.74 eV.", "At a charge of +1, it has 2 Ga at 1.68 Å. At a charge of −1, it has 1 Ga at 1.78 Å."]}, "run_times": {"this_property": ["Our DFT code, r²SCAN single point, 2 runs (8 atoms): 8 s (72 k-points) and 13 s (300 k-points) on 4 vCPUs (AMD EPYC).", "Our DFT code, r²SCAN single point with band energies, 3 runs (8 atoms): from 9 s (128 k-points, bands at 4 k-points) to 17 s (72 k-points, bands at 56 k-points) on 4 vCPUs (AMD EPYC), summing to 36 s.", "Our DFT code, HSE06 single point with band energies (8 atoms, 98 k-points, bands at 3 k-points): 63 s on 16 vCPUs (AMD EPYC).", "Our DFT code, r²SCAN DFPT Γ-point phonons, permittivity and Born charges with their ground state (8 atoms, 128 k-points, 432-point k-mesh for the density and further k-points of its own for the field's response): 59 s on 16 vCPUs (AMD EPYC).", "pydefect, finite-size charge corrections, 17 runs: 2 to 3 s each on 4 vCPUs, summing to 36 s.", "Its runs, timed or not, include those on the perfect crystal, and the semilocal search for the defect's structures."]}}